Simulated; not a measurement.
{"formula": "YGa", "space_group": "Cmcm", "property": "surface energy and work function", "of": {"face": "(0 1 0)", "termination": "Y, with Ga at 0.71 Å beneath it as cut"}, "method": {"name": "r²SCAN on a slab", "program": "dft", "known_error": "In our r²SCAN tests on four faces of Fe and Ni, work functions were 0.25 to 1.0 eV too low, and Fe's mean surface energy matched measurement; other magnets' are untested."}, "notes": ["The slab was started in the crystal's magnetic order, and no other was tried at the face.", "The surface stress is rough: in our test on one face of a metal, it went from 0.8 to 1.9 N/m with the mesh and the thickness.", "The cut breaks 22.7 Y–Y (3.82 Å) and 11.4 Y–Ga (3.12 Å) bonds per nm², for the two new faces together.", "The slab is bare and stoichiometric. A learned potential (PET-OMat) chose its cut and starting positions, from which r²SCAN relaxed it. A reconstruction may have been missed, and no other thickness was tried."], "caution": "The crystal's structure or ground state is in some doubt; see the notes after the results.", "values": {"surface_energy_J_per_m2": 0.85, "work_function_eV": 2.91, "tensile_surface_stress_averaged_over_directions_N_per_m": 1.0, "outer_atoms_move_out_from_slab_middle_A": {"Y": -0.11}}, "structure": {"cell": {"a": 4.32, "b": 10.872, "c": 4.07}, "sites": [["Y", "4c", 0, 0.1394, 0.25], ["Ga", "4c", 0, 0.4261, 0.25]], "relaxed_in": "r²SCAN", "starting_structure": "a measured one from the Crystallography Open Database", "slab": {"atoms": 12, "thickness_A": 16.3, "surface_cell": {"a": 4.07, "b": 4.32, "gamma": 90.0}}}, "ground_state": {"method": "r²SCAN", "program": "dft", "energy_above_hull_meV_per_atom": 0, "magnetic_order": "ferromagnetic"}, "notes_on_the_results": {"notes": ["The remaining notes are on the crystal's structure and ground state.", "DFT often gives a metal weak moments that the real one lacks, so this one's may not be real."]}, "run_times": {"this_property": ["The learned potential PET-OMat, first guess at the structure, which DFT may not use (4 atoms): 12 s on 4 vCPUs (AMD EPYC).", "The learned potential PET-OMat, screening and relaxations of candidate slabs, 3 runs (at most 96 atoms): from 23 s (1 face) to 80 s (12 faces) on 16 vCPUs (AMD EPYC), summing to 2.1 min.", "r²SCAN relaxation in a fixed cell, 3 runs (12 atoms, spin-polarised, cell with vacuum): from 26 s (63 k-points, 5 steps) to 45 s (81 k-points, 4 steps) on 16 vCPUs (AMD EPYC), summing to 1.7 min.", "r²SCAN single point, 6 runs (spin-polarised): from 24 s (4 atoms, 2,704 k-points) to 69 s (12 atoms, 169 k-points, cell with vacuum) on 16 vCPUs (AMD EPYC), summing to 3.8 min.", "Together these used 2.0 vCPU-hours.", "These runs were for 3 cuts of its faces together."]}}